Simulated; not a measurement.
{"formula": "TiV2O7", "space_group": "Pa-3", "property": "pair of antisites", "of": {"defect": "Ti and V on each other's sites", "charge": 0}, "method": {"name": "r²SCAN supercell, relaxed in a fixed cell", "program": "dft", "known_error": "It wasn't checked against measurement; in our tests larger cells changed it by up to 0.52 eV, and may change it by more where the two atoms aren't neighbours or leave their sites."}, "notes": ["Two nearby atoms of unlike elements, from among Ti and V, were exchanged in a supercell of 80 atoms that repeats every 12.1 Å, and all atoms were relaxed in the fixed cell.", "Only the neutral defect was calculated, though in a crystal with a gap a charged one may cost less.", "The remaining notes are on the crystal's structure and ground state.", "In our tests on thirteen oxides of pentavalent V, the gap in r²SCAN was from 13% narrower than the measured one to 30% wider, and more often wider."], "caution": "Some of these results are doubtful; see the notes after them.", "values": {"energy_to_exchange_two_nearby_atoms_eV": 1.33}, "structure": {"cell": {"a": 8.566}, "sites": [["Ti", "4a", 0, 0, 0], ["V", "8c", 0.3812, 0.3812, 0.3812], ["O", "4b", 0.5, 0.5, 0.5], ["O", "24d", 0.0643, 0.6933, 0.4013]], "relaxed_in": "r²SCAN", "starting_structure": "a calculated one from the Materials Project"}, "ground_state": {"method": "r²SCAN", "program": "dft", "energy_above_hull_meV_per_atom": 0, "magnetic_order": "none"}, "notes_on_the_results": {"notes": ["The pair is Ti–V (3.57 Å), whose exchange takes 1.33 eV.", "The mean distance to the atoms that were nearest to each site goes from 1.94 to 1.86 Å with V on Ti's site (6 O, which end at 1.73 to 1.96 Å) and from 1.70 to 1.81 Å with Ti on V's site (4 O).", "The crystal's gap in r²SCAN is 2.40 eV, and the swap leaves 2.0 empty states in it, about 2.1 eV above the valence band. Further empty levels lie down to about 0.1 eV under the conduction band.", "A learned potential (PET-OMat) finds the crystal itself ready to distort, which may be its own error, so DFT started from the undistorted crystal. Other minima weren't looked for, and one may be lower."]}, "run_times": {"this_property": ["The learned potential PET-OMat, relaxations of a supercell with an antisite pair (80 atoms, 1 defect position): 1.9 min on 16 vCPUs (AMD EPYC).", "r²SCAN relaxation in a fixed cell, 2 runs (80 atoms, 2×2×2 k-mesh): 43 s (7 steps) and 74 s (13 steps) on 16 vCPUs (AMD EPYC).", "r²SCAN single point, 4 runs (80 atoms): from 35 s to 43 s (both of those: 2×2×2 k-mesh, spin-polarised) on 16 vCPUs (AMD EPYC), summing to 2.6 min.", "r²SCAN single point, 2 runs (40 atoms): 18 s (16 k-points) and 21 s (32 k-points) on 4 vCPUs (AMD EPYC).", "Together these used 1.8 vCPU-hours.", "Its runs, timed or not, include those on the perfect crystal."]}}